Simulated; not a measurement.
{"formula": "C6H7BrO4", "space_group": "P-1", "property": "refractive index and optical absorption", "method": {"name": "r²SCAN+rVV10 by independent particles, moved to HSE06's gap, without excitons, local fields, phonons or spin–orbit coupling", "program": "dft", "known_error": "In our tests on three crystals of molecules or rare-gas atoms the refractive index was 6 to 9% too high, partly because their relaxed cells are denser than the measured ones."}, "notes": ["The onsets rest on HSE06's gap, which is too narrow in such crystals, and leave out excitons, which lower a real edge and so take back much of that error, or reverse it. In our two tests, that gap lay 0.3 and 0.4 eV above the measured edge of absorption.", "Coordinates of k are in the reciprocal axes of the conventional cell.", "The remaining notes are on the crystal's structure and ground state.", "In a crystal of molecules, the gap in r²SCAN+rVV10 was typically 35 to 45% narrower than by G₀W₀ in our tests."], "values": {"refractive_index_at_long_wavelengths": 1.64, "electronic_permittivity": 2.7, "refractive_index_at_589_nm": 1.66, "refractive_index_at_589_nm_by_polarisation": {"at 37° from c": 1.62, "at 20° from a": 1.68, "at 49° from b": 1.69}, "birefringence_at_long_wavelengths": 0.068, "birefringence_at_589_nm": 0.071, "abbe_number": 52, "onset_of_direct_absorption_at_1_per_μm_eV": 5.84, "onset_above_band_gap_eV": 0.15, "onset_of_direct_absorption_at_10_per_μm_eV": 6.04, "direct_absorption_at_589_nm_per_μm": 0, "efficiency_of_an_ideal_solar_cell_0.5_μm_thick_by_direct_absorption_percent": 0.0}, "structure": {"cell": {"a": 5.929, "b": 6.199, "c": 11.453, "alpha": 81.48, "beta": 88.43, "gamma": 62.07}, "sites": [["C", "2i", 0.1092, 0.4292, 0.2226], ["C", "2i", 0.142, 0.3112, 0.6803], ["C", "2i", 0.1487, 0.3464, 0.8126], ["C", "2i", 0.1455, 0.1489, 0.9057], ["C", "2i", 0.1576, 0.0742, 0.6546], ["C", "2i", 0.3061, 0.3952, 0.602], ["H", "2i", -0.0076, 0.108, 0.8844], ["H", "2i", 0.0101, 0.0398, 0.699], ["H", "2i", 0.1132, 0.2126, 0.9913], ["H", "2i", 0.1328, 0.0843, 0.5598], ["H", "2i", 0.3276, 0.9807, 0.9107], ["H", "2i", 0.3448, 0.922, 0.6851], ["H", "2i", 0.3778, 0.7154, 0.4716], ["O", "2i", 0.123, 0.4814, 0.3324], ["O", "2i", 0.2292, 0.6134, 0.562], ["O", "2i", 0.2631, 0.2605, 0.1781], ["O", "2i", 0.4725, 0.7849, 0.4165], ["Br", "2i", 0.3995, 0.443, 0.8593]], "relaxed_in": "r²SCAN+rVV10", "starting_structure": "a measured one from the Crystallography Open Database"}, "ground_state": {"method": "r²SCAN+rVV10", "program": "dft", "energy_above_hull_meV_per_atom": 231, "magnetic_order": "none"}, "notes_on_the_results": {"notes": ["Every transition is moved up by 1.13 eV, which makes the least direct gap 5.75 eV, as in HSE06. The band gap in HSE06 is 5.69 eV, and without phonons nothing is absorbed between the two.", "The transition across r²SCAN+rVV10's least direct gap, at the zone-boundary point k = (0, 0.5, 0), is forbidden or nearly so: its Kane energy 2|p|²/m is under 0.01 eV. The first transition at that point whose mean Kane energy is 1 eV or more lies 1.74 eV higher.", "Some polarisation reaches 1 per μm at 5.82 eV, and at 6.01 eV all of them do, a spread of 0.19 eV. The first polarisation lies at 16° from a and the last at 48° from b, 86° apart.", "Up to 13 eV, the mean ε₂, smoothed by 0.1 eV, has 7 peaks, of which the lowest in energy and the most prominent are 0.43 at 6.1 eV, 2.6 at 8.2 eV, 2.9 at 9.6 eV and 2.9 at 10.8 eV.", "The remaining notes are on the crystal's structure and ground state.", "Its volume ends 6% smaller than in the measured structure from which it began. The calculation leaves out thermal and zero-point expansion."]}, "run_times": {"this_property": ["HSE06 single point with band energies (36 atoms, 18 k-points, bands at 7 k-points): 17 s on 16 vCPUs (AMD EPYC).", "r²SCAN+rVV10 single point with independent-particle optics (36 atoms, 60 k-points, 151 bands, k·p interpolation between the k-points): 28 s on 16 vCPUs (AMD EPYC).", "r²SCAN+rVV10 single point with independent-particle optics (36 atoms, 60 k-points, 1 k-point for the optics, 60 empty bands): 20 s on 16 vCPUs (AMD EPYC).", "Together these used 17 vCPU-minutes."]}}